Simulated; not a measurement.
{"material": "amorphous La₂Si₂O₇ on InAlAs₂", "family": "amorphous insulators on silicon, germanium and other cubic channels", "design": {"channel": "InAlAs2", "host": "Si", "guest": "La", "share": 0.5, "nitrogen": 0}, "what": "one periodic stack of amorphous La₂Si₂O₇ and InAlAs₂(001), with two interfaces", "formula": "Al24In24La26As40O103Si26", "method": "A stack is periodic, with two abrupt interfaces on InAlAs₂(001), and has no native oxide, interlayer, hydrogen or fixed charge. Both of the channel's faces end in Al and In. The insulator has just enough extra anions to take the electrons of the faces' cut bonds. The channel is an unstrained, ordered cell of eight atoms, and not a random alloy. The insulator was melted and quenched between the faces by the learned potential PET-MAD, with every mass set to 25 u, under restraints that keep the channel whole, its back bonds free of anions, the anions apart and the film unpolarised. Then r²SCAN relaxed it for up to about eight steps at one k-point, with the channel's inner planes held, and lined up the two sides by the potentials at their atoms. The insulator's edges are medians over 6 cells of the glass alone, which PET-MAD quenched and r²SCAN relaxed. They are from PBE0 with 1/ε∞ of exact exchange, in one snapshot of PET-MAD's zero-point and 300 K vibrations. The channel's edges are HSE06's at r²SCAN's lattice, with the valence edge raised as spin–orbit coupling raises r²SCAN's. The code is our DFT code, but for the channel's lattice and spin–orbit shift and the glass's ε∞, which are VASP's.", "check_against_measurements": {"summary": "This method failed its check, against internal photoemission from one group on 12 channels and photoemission from seven groups on silicon. Between channels, a change in the insulator's conduction edge over the channel's valence edge was 0.68 eV off (root mean square), where 0.5 was allowed and predicting no change gives 0.70. A change of insulator was 0.69 eV off for electrons, against 0.64, and 0.87 for holes, against 0.92. Without silica, both were about twice as far off as predicting no change. Against internal photoemission, the conduction edges of insulators other than silica lay 0.5 eV too low on silicon, on average, and 0.5 eV too high on germanium. Barriers for holes were 0.7 eV too high on average, and Al₂O₃'s and HfO₂'s on silicon 0.9 to 2.3 eV too high. Nine of the alloy channels weren't compared, SiGe among them. The channel's gap, which the barrier for electrons subtracts, is unchecked, as are the density, the permittivity and the bonds.", "properties": {}}, "caveats": ["The potential feels no long-range field, and it sets where the ions near the interface end up, and so the interface's dipole. Melting eight pairs again in r²SCAN moved their mean barriers by up to 0.7 eV, and the standard errors leave that out.", "A stack has a gap if r²SCAN gives it over 0.3 eV at its one k-point. The others are averaged in, and the mean is unsound if they are the majority.", "By our own rule, a cell is partly crystallised if its cations' strongest Bragg peak is over half a perfect crystal's. Glassy ones have 0.15 to 0.4 of it, and some lie between.", "The hybrid's gaps of these glasses can miss those of real films by about 2 eV either way. Silica's is 9.9 eV against a measured 8.9 (Afanas'ev and Stesmans, 2000)."], "this_stack": {"electron_barrier_ev": 2.616, "hole_barrier_ev": 2.771, "r2scan_gap_at_one_k_point_ev": 1.635}, "mean_of_all_stacks": {"electron_barrier_ev": 2.53, "hole_barrier_ev": 2.861, "percent_with_a_gap": 100.0}, "partly_crystallised": false, "strongest_bragg_peak_of_the_cations": 0.188, "mean_atom_of_the_channel_faces": {"bonds_to_insulator_anions": 2.062, "bonds_to_insulator_cations": 0.062, "bonds_along_the_face": 0.0, "share_with_under_four_bonds": 0.0}, "largest_force_left_ev_angstrom": 0.219, "quench_ps": 13.8, "structure_from_learned_potential": {"lattice_angstrom": [[11.771, 0.0, 0.0], [0.0, 11.771, 0.0], [0.0, 0.0, 33.543]], "sites_fractional": [["Al", 0.0143, 0.0106, 0.4328], ["In", 0.2256, 0.2472, 0.4348], ["Al", 0.9774, 0.4896, 0.4298], ["In", 0.2893, 0.759, 0.4426], ["Al", 0.4752, 0.9795, 0.4449], ["In", 0.7805, 0.277, 0.4523], ["Al", 0.5536, 0.5216, 0.4415], ["In", 0.7327, 0.7499, 0.4309], ["As", 0.1004, 0.3689, 0.3882], ["As", 0.3816, 0.1226, 0.399], ["As", 0.133, 0.8701, 0.3972], ["As", 0.4029, 0.6199, 0.3973], ["As", 0.6275, 0.367, 0.3987], ["As", 0.8783, 0.131, 0.3965], ["As", 0.6007, 0.8856, 0.3942], ["As", 0.8857, 0.6384, 0.3905], ["Al", 0.9897, 0.2394, 0.3484], ["In", 0.2528, 0.0015, 0.3507], ["Al", 0.0085, 0.7562, 0.3505], ["In", 0.2535, 0.5027, 0.3523], ["Al", 0.5038, 0.2522, 0.3537], ["In", 0.7498, 0.0035, 0.3516], ["Al", 0.4985, 0.7492, 0.3504], ["In", 0.7485, 0.4982, 0.3515], ["As", 0.1142, 0.125, 0.3071], ["As", 0.3858, 0.375, 0.3071], ["As", 0.1142, 0.625, 0.3071], ["As", 0.3858, 0.875, 0.3071], ["As", 0.6142, 0.125, 0.3071], ["As", 0.8858, 0.375, 0.3071], ["As", 0.6142, 0.625, 0.3071], ["As", 0.8858, 0.875, 0.3071], ["Al", 0.0, 0.0, 0.2632], ["In", 0.25, 0.25, 0.2632], ["Al", 0.0, 0.5, 0.2632], ["In", 0.25, 0.75, 0.2632], ["Al", 0.5, 0.0, 0.2632], ["In", 0.75, 0.25, 0.2632], ["Al", 0.5, 0.5, 0.2632], ["In", 0.75, 0.75, 0.2632], ["As", 0.1142, 0.375, 0.2193], ["As", 0.3858, 0.125, 0.2193], ["As", 0.1142, 0.875, 0.2193], ["As", 0.3858, 0.625, 0.2193], ["As", 0.6142, 0.375, 0.2193], ["As", 0.8858, 0.125, 0.2193], ["As", 0.6142, 0.875, 0.2193], ["As", 0.8858, 0.625, 0.2193], ["Al", 0.0, 0.25, 0.1755], ["In", 0.25, 0.0, 0.1755], ["Al", 0.0, 0.75, 0.1755], ["In", 0.25, 0.5, 0.1755], ["Al", 0.5, 0.25, 0.1755], ["In", 0.75, 0.0, 0.1755], ["Al", 0.5, 0.75, 0.1755], ["In", 0.75, 0.5, 0.1755], ["As", 0.1142, 0.125, 0.1316], ["As", 0.3858, 0.375, 0.1316], ["As", 0.1142, 0.625, 0.1316], ["As", 0.3858, 0.875, 0.1316], ["As", 0.6142, 0.125, 0.1316], ["As", 0.8858, 0.375, 0.1316], ["As", 0.6142, 0.625, 0.1316], ["As", 0.8858, 0.875, 0.1316], ["Al", 0.0012, 0.0002, 0.0875], ["In", 0.2524, 0.2496, 0.0865], ["Al", 0.0008, 0.4965, 0.0889], ["In", 0.2559, 0.7459, 0.0885], ["Al", 0.5108, 0.9948, 0.0887], ["In", 0.7543, 0.2421, 0.0871], ["Al", 0.4991, 0.5045, 0.087], ["In", 0.7525, 0.7444, 0.0878], ["As", 0.1118, 0.3783, 0.0442], ["As", 0.399, 0.1214, 0.0481], ["As", 0.1177, 0.8711, 0.0456], ["As", 0.3923, 0.6348, 0.0393], ["As", 0.6266, 0.3848, 0.0471], ["As", 0.8846, 0.1121, 0.0392], ["As", 0.6298, 0.875, 0.0422], ["As", 0.8858, 0.6151, 0.0434], ["Al", 0.9886, 0.2571, 0.0005], ["In", 0.2737, 0.9819, 0.008], ["Al", 0.0101, 0.7349, 0.0034], ["In", 0.2244, 0.5342, 0.0031], ["Al", 0.5071, 0.2631, 0.0077], ["In", 0.8042, 0.9347, 0.9945], ["Al", 0.4899, 0.7867, 0.9973], ["In", 0.7699, 0.4766, 0.997], ["La", 0.686, 0.1911, 0.678], ["O", 0.3306, 0.0319, 0.5647], ["Si", 0.9144, 0.9767, 0.6458], ["O", 0.6547, 0.5279, 0.6122], ["O", 0.5769, 0.1451, 0.8837], ["La", 0.058, 0.8062, 0.911], ["O", 0.0695, 0.1821, 0.9671], ["O", 0.7648, 0.1979, 0.7405], ["La", 0.1137, 0.6967, 0.5592], ["Si", 0.4121, 0.147, 0.7923], ["O", 0.6543, 0.6727, 0.5494], ["Si", 0.139, 0.1119, 0.9337], ["O", 0.908, 0.4951, 0.8227], ["La", 0.2741, 0.3121, 0.859], ["Si", 0.9835, 0.3972, 0.8443], ["O", 0.2685, 0.6311, 0.805], ["O", 0.0884, 0.1224, 0.4605], ["O", 0.9332, 0.841, 0.6389], ["La", 0.055, 0.6287, 0.7129], ["O", 0.4029, 0.1755, 0.7446], ["O", 0.9109, 0.4198, 0.544], ["O", 0.9668, 0.6348, 0.8978], ["O", 0.5654, 0.3732, 0.6733], ["O", 0.1906, 0.5961, 0.6098], ["O", 0.9459, 0.04, 0.6024], ["La", 0.2099, 0.4003, 0.6325], ["Si", 0.2787, 0.7554, 0.8294], ["O", 0.021, 0.2265, 0.7157], ["O", 0.387, 0.4869, 0.8555], ["Si", 0.4557, 0.0815, 0.581], ["O", 0.559, 0.0499, 0.6818], ["O", 0.6226, 0.3539, 0.8713], ["O", 0.8257, 0.0843, 0.8983], ["O", 0.6526, 0.7349, 0.8847], ["Si", 0.2653, 0.9268, 0.5866], ["O", 0.7033, 0.2073, 0.8205], ["O", 0.0987, 0.6464, 0.9743], ["O", 0.8138, 0.7502, 0.7828], ["La", 0.5021, 0.8207, 0.5395], ["O", 0.7148, 0.7169, 0.7087], ["La", 0.6219, 0.8738, 0.6694], ["O", 0.7422, 0.7298, 0.6229], ["O", 0.0787, 0.7844, 0.7451], ["O", 0.1034, 0.4358, 0.8641], ["O", 0.5327, 0.9665, 0.5826], ["O", 0.9319, 0.8275, 0.9732], ["O", 0.0791, 0.3403, 0.5835], ["La", 0.7966, 0.3557, 0.7813], ["Si", 0.6131, 0.8198, 0.9202], ["Si", 0.095, 0.1228, 0.6936], ["O", 0.4616, 0.5454, 0.7836], ["Si", 0.0176, 0.1783, 0.4983], ["O", 0.4861, 0.4828, 0.4849], ["La", 0.9856, 0.1326, 0.86], ["O", 0.4018, 0.4739, 0.6326], ["Si", 0.9692, 0.3426, 0.6928], ["O", 0.674, 0.9013, 0.7458], ["La", 0.535, 0.3526, 0.5955], ["La", 0.7674, 0.0426, 0.7839], ["O", 0.8962, 0.3504, 0.9752], ["O", 0.4376, 0.1592, 0.62], ["Si", 0.6438, 0.6571, 0.5971], ["O", 0.7234, 0.9083, 0.9306], ["O", 0.8694, 0.4364, 0.4597], ["O", 0.1287, 0.9225, 0.573], ["O", 0.9573, 0.0286, 0.803], ["Si", 0.789, 0.955, 0.8876], ["O", 0.701, 0.2523, 0.6086], ["O", 0.668, 0.4992, 0.7537], ["O", 0.5107, 0.1701, 0.5484], ["O", 0.4048, 0.8956, 0.9809], ["O", 0.2739, 0.4217, 0.4785], ["La", 0.5223, 0.8714, 0.8338], ["O", 0.3819, 0.3302, 0.9936], ["O", 0.5184, 0.9075, 0.9037], ["Si", 0.0111, 0.9901, 0.5631], ["O", 0.3887, 0.3962, 0.5495], ["La", 0.5595, 0.5392, 0.8961], ["O", 0.3779, 0.2816, 0.9172], ["O", 0.5755, 0.7418, 0.9575], ["O", 0.084, 0.4202, 0.6872], ["O", 0.1873, 0.1866, 0.6655], ["O", 0.0786, 0.3011, 0.5055], ["O", 0.4413, 0.4901, 0.9438], ["O", 0.2585, 0.066, 0.9517], ["Si", 0.8829, 0.7136, 0.6269], ["O", 0.4902, 0.5777, 0.6937], ["O", 0.9706, 0.712, 0.5039], ["O", 0.1209, 0.5053, 0.5283], ["O", 0.4098, 0.868, 0.4716], ["O", 0.9145, 0.3398, 0.883], ["O", 0.9308, 0.671, 0.5851], ["O", 0.0422, 0.1028, 0.5385], ["Si", 0.9071, 0.8339, 0.4993], ["Si", 0.1895, 0.5326, 0.4858], ["Si", 0.5381, 0.1892, 0.5005], ["O", 0.1523, 0.1942, 0.8948], ["Si", 0.5924, 0.236, 0.8481], ["O", 0.1723, 0.0649, 0.7282], ["O", 0.4332, 0.8386, 0.6899], ["O", 0.9025, 0.2984, 0.6535], ["La", 0.3437, 0.6952, 0.6378], ["O", 0.9938, 0.2934, 0.8122], ["O", 0.0979, 0.5457, 0.4517], ["Si", 0.5986, 0.5722, 0.7862], ["O", 0.3428, 0.3893, 0.6991], ["O", 0.3852, 0.7457, 0.8588], ["Si", 0.0458, 0.3932, 0.541], ["O", 0.3175, 0.8398, 0.7921], ["O", 0.2795, 0.1617, 0.8073], ["O", 0.8819, 0.4201, 0.7193], ["O", 0.6646, 0.606, 0.4584], ["O", 0.4773, 0.2484, 0.8199], ["La", 0.7187, 0.5323, 0.6846], ["O", 0.2778, 0.4149, 0.7924], ["O", 0.7881, 0.0089, 0.6581], ["O", 0.2775, 0.9222, 0.6337], ["O", 0.7108, 0.9483, 0.8477], ["O", 0.009, 0.0278, 0.6757], ["O", 0.9525, 0.9212, 0.4666], ["Si", 0.3592, 0.3831, 0.9496], ["O", 0.529, 0.7284, 0.6082], ["La", 0.3673, 0.0508, 0.6821], ["O", 0.4255, 0.2639, 0.485], ["O", 0.3129, 0.8053, 0.5687], ["O", 0.7758, 0.7988, 0.4906], ["O", 0.0672, 0.0069, 0.9148], ["La", 0.4601, 0.0841, 0.9346], ["O", 0.5406, 0.0649, 0.48], ["Si", 0.4504, 0.4522, 0.6787], ["O", 0.2412, 0.6498, 0.6957], ["La", 0.8308, 0.6736, 0.8483], ["La", 0.0282, 0.4756, 0.929], ["La", 0.2331, 0.2863, 0.7441], ["O", 0.8932, 0.8669, 0.8793], ["O", 0.8836, 0.1908, 0.496], ["O", 0.4829, 0.034, 0.8014], ["La", 0.7365, 0.2743, 0.9236], ["O", 0.5921, 0.7113, 0.7743], ["O", 0.2491, 0.6543, 0.4943], ["Si", 0.3488, 0.5184, 0.8115], ["Si", 0.71, 0.7706, 0.7532], ["La", 0.8087, 0.5824, 0.5113], ["O", 0.7153, 0.4688, 0.9389], ["O", 0.9271, 0.9007, 0.5424], ["La", 0.8725, 0.2528, 0.5868], ["O", 0.227, 0.435, 0.9485], ["O", 0.158, 0.8013, 0.8457], ["O", 0.5871, 0.2006, 0.9696], ["O", 0.9056, 0.6287, 0.6638], ["Si", 0.3968, 0.393, 0.5023], ["La", 0.1194, 0.9289, 0.781], ["O", 0.6574, 0.5622, 0.8287], ["O", 0.6521, 0.2622, 0.497], ["La", 0.3789, 0.7111, 0.7381]]}, "structure_after_r2scan": {"lattice_angstrom": [[11.771, 0.0, 0.0], [0.0, 11.771, 0.0], [0.0, 0.0, 33.543]], "sites_fractional": [["Al", 0.0121, 0.0162, 0.4312], ["In", 0.2249, 0.2501, 0.4346], ["Al", 0.9734, 0.4917, 0.4305], ["In", 0.2834, 0.7605, 0.4427], ["Al", 0.4704, 0.9827, 0.4443], ["In", 0.7749, 0.2822, 0.4537], ["Al", 0.5493, 0.5244, 0.441], ["In", 0.7293, 0.7507, 0.43], ["As", 0.099, 0.3713, 0.3886], ["As", 0.3792, 0.1264, 0.3982], ["As", 0.1305, 0.8718, 0.3971], ["As", 0.399, 0.6226, 0.3972], ["As", 0.6245, 0.3683, 0.3989], ["As", 0.8748, 0.1362, 0.3962], ["As", 0.5982, 0.8876, 0.394], ["As", 0.8842, 0.6407, 0.3906], ["Al", 0.9901, 0.2403, 0.3484], ["In", 0.2524, 0.0014, 0.3505], ["Al", 0.008, 0.7567, 0.3503], ["In", 0.2531, 0.5026, 0.3525], ["Al", 0.5038, 0.2535, 0.3533], ["In", 0.7502, 0.0037, 0.3518], ["Al", 0.4979, 0.7497, 0.3504], ["In", 0.7482, 0.4983, 0.3519], ["As", 0.1142, 0.125, 0.3071], ["As", 0.3858, 0.375, 0.3071], ["As", 0.1142, 0.625, 0.3071], ["As", 0.3858, 0.875, 0.3071], ["As", 0.6142, 0.125, 0.3071], ["As", 0.8858, 0.375, 0.3071], ["As", 0.6142, 0.625, 0.3071], ["As", 0.8858, 0.875, 0.3071], ["Al", 0.0, 0.0, 0.2632], ["In", 0.25, 0.25, 0.2632], ["Al", 0.0, 0.5, 0.2632], ["In", 0.25, 0.75, 0.2632], ["Al", 0.5, 0.0, 0.2632], ["In", 0.75, 0.25, 0.2632], ["Al", 0.5, 0.5, 0.2632], ["In", 0.75, 0.75, 0.2632], ["As", 0.1142, 0.375, 0.2193], ["As", 0.3858, 0.125, 0.2193], ["As", 0.1142, 0.875, 0.2193], ["As", 0.3858, 0.625, 0.2193], ["As", 0.6142, 0.375, 0.2193], ["As", 0.8858, 0.125, 0.2193], ["As", 0.6142, 0.875, 0.2193], ["As", 0.8858, 0.625, 0.2193], ["Al", 0.0, 0.25, 0.1755], ["In", 0.25, 0.0, 0.1755], ["Al", 0.0, 0.75, 0.1755], ["In", 0.25, 0.5, 0.1755], ["Al", 0.5, 0.25, 0.1755], ["In", 0.75, 0.0, 0.1755], ["Al", 0.5, 0.75, 0.1755], ["In", 0.75, 0.5, 0.1755], ["As", 0.1142, 0.125, 0.1316], ["As", 0.3858, 0.375, 0.1316], ["As", 0.1142, 0.625, 0.1316], ["As", 0.3858, 0.875, 0.1316], ["As", 0.6142, 0.125, 0.1316], ["As", 0.8858, 0.375, 0.1316], ["As", 0.6142, 0.625, 0.1316], ["As", 0.8858, 0.875, 0.1316], ["Al", 0.999, 0.0006, 0.0873], ["In", 0.2509, 0.2511, 0.0866], ["Al", 0.9992, 0.4966, 0.0885], ["In", 0.2545, 0.7467, 0.0885], ["Al", 0.5086, 0.996, 0.0883], ["In", 0.7541, 0.2417, 0.0864], ["Al", 0.4984, 0.5029, 0.0869], ["In", 0.7503, 0.7468, 0.0877], ["As", 0.1088, 0.3758, 0.0442], ["As", 0.3928, 0.1198, 0.048], ["As", 0.1108, 0.8677, 0.0462], ["As", 0.3871, 0.6303, 0.0401], ["As", 0.6212, 0.3801, 0.0462], ["As", 0.8815, 0.1096, 0.0383], ["As", 0.6251, 0.8755, 0.0421], ["As", 0.8803, 0.614, 0.0437], ["Al", 0.9852, 0.2568, 0.9998], ["In", 0.2624, 0.9816, 0.0086], ["Al", 0.004, 0.7328, 0.003], ["In", 0.2176, 0.5344, 0.0029], ["Al", 0.4999, 0.2591, 0.0065], ["In", 0.7969, 0.9304, 0.993], ["Al", 0.4807, 0.7838, 0.9991], ["In", 0.7623, 0.4779, 0.9967], ["La", 0.6772, 0.1948, 0.6772], ["O", 0.3141, 0.0393, 0.5642], ["Si", 0.9051, 0.9753, 0.6437], ["O", 0.6392, 0.5329, 0.61], ["O", 0.5099, 0.1125, 0.8687], ["La", 0.0441, 0.8026, 0.908], ["O", 0.0607, 0.189, 0.9631], ["O", 0.7389, 0.1918, 0.742], ["La", 0.1018, 0.7024, 0.5601], ["Si", 0.4134, 0.1604, 0.7843], ["O", 0.6395, 0.6755, 0.5464], ["Si", 0.1251, 0.1066, 0.9317], ["O", 0.886, 0.4806, 0.8262], ["La", 0.2606, 0.3076, 0.8575], ["Si", 0.9674, 0.3842, 0.8456], ["O", 0.2637, 0.6426, 0.8064], ["O", 0.0845, 0.1276, 0.4597], ["O", 0.9203, 0.8379, 0.6351], ["La", 0.0553, 0.6408, 0.6903], ["O", 0.3901, 0.1907, 0.7375], ["O", 0.9086, 0.4272, 0.5434], ["O", 0.951, 0.6313, 0.8983], ["O", 0.5446, 0.3756, 0.6718], ["O", 0.1518, 0.6273, 0.6202], ["O", 0.9317, 0.042, 0.6005], ["La", 0.1983, 0.3818, 0.6338], ["Si", 0.2474, 0.7736, 0.8255], ["O", 0.0068, 0.2235, 0.714], ["O", 0.3718, 0.4897, 0.856], ["Si", 0.4402, 0.0868, 0.5804], ["O", 0.5532, 0.0525, 0.6808], ["O", 0.5953, 0.3206, 0.8792], ["O", 0.8048, 0.0749, 0.9004], ["O", 0.6315, 0.7199, 0.886], ["Si", 0.2529, 0.9316, 0.5859], ["O", 0.6976, 0.1958, 0.8266], ["O", 0.0931, 0.6446, 0.9743], ["O", 0.8003, 0.7471, 0.7852], ["La", 0.4884, 0.8251, 0.5382], ["O", 0.7084, 0.7085, 0.709], ["La", 0.6189, 0.8751, 0.6707], ["O", 0.7218, 0.7417, 0.6183], ["O", 0.019, 0.7807, 0.7297], ["O", 0.0877, 0.4259, 0.8647], ["O", 0.5153, 0.9711, 0.5818], ["O", 0.9246, 0.8238, 0.9732], ["O", 0.0734, 0.3402, 0.5828], ["La", 0.7772, 0.3486, 0.7813], ["Si", 0.5995, 0.8067, 0.9218], ["Si", 0.0844, 0.1221, 0.6919], ["O", 0.4451, 0.5414, 0.7831], ["Si", 0.0145, 0.1832, 0.4977], ["O", 0.4832, 0.4838, 0.4843], ["La", 0.9659, 0.1167, 0.8577], ["O", 0.3796, 0.4759, 0.6317], ["Si", 0.9512, 0.3365, 0.6903], ["O", 0.6593, 0.8898, 0.7446], ["La", 0.5206, 0.3576, 0.5954], ["La", 0.7393, 0.0354, 0.7832], ["O", 0.8895, 0.3515, 0.9768], ["O", 0.4224, 0.1642, 0.6195], ["Si", 0.6262, 0.661, 0.594], ["O", 0.7142, 0.8905, 0.931], ["O", 0.8638, 0.4405, 0.4598], ["O", 0.1157, 0.9256, 0.5736], ["O", 0.9314, 0.0213, 0.8001], ["Si", 0.7719, 0.9453, 0.8884], ["O", 0.689, 0.2613, 0.6075], ["O", 0.6508, 0.4884, 0.7524], ["O", 0.4981, 0.1749, 0.5481], ["O", 0.3933, 0.8917, 0.9839], ["O", 0.2696, 0.4268, 0.4774], ["La", 0.4901, 0.9116, 0.8392], ["O", 0.3723, 0.3238, 0.9937], ["O", 0.5075, 0.9022, 0.9094], ["Si", 0.0014, 0.9954, 0.5617], ["O", 0.3791, 0.3994, 0.5481], ["La", 0.5485, 0.5215, 0.8963], ["O", 0.3593, 0.2781, 0.9173], ["O", 0.5646, 0.7326, 0.9602], ["O", 0.0621, 0.4202, 0.6852], ["O", 0.1752, 0.1911, 0.6644], ["O", 0.0751, 0.3065, 0.5048], ["O", 0.4266, 0.4863, 0.9448], ["O", 0.2432, 0.0601, 0.9514], ["Si", 0.8599, 0.7155, 0.6206], ["O", 0.4767, 0.5826, 0.6915], ["O", 0.9727, 0.7201, 0.5015], ["O", 0.1217, 0.5085, 0.53], ["O", 0.4025, 0.8718, 0.4703], ["O", 0.9032, 0.3252, 0.8851], ["O", 0.905, 0.678, 0.5775], ["O", 0.0391, 0.1069, 0.5377], ["Si", 0.9047, 0.8392, 0.4968], ["Si", 0.1859, 0.5367, 0.4865], ["Si", 0.5307, 0.1914, 0.5006], ["O", 0.1429, 0.1747, 0.8896], ["Si", 0.573, 0.2203, 0.8466], ["O", 0.1598, 0.0637, 0.7267], ["O", 0.4287, 0.8447, 0.6889], ["O", 0.8946, 0.2855, 0.6501], ["La", 0.3348, 0.7095, 0.6397], ["O", 0.9794, 0.2822, 0.8131], ["O", 0.0922, 0.548, 0.4531], ["Si", 0.5832, 0.56, 0.7858], ["O", 0.3214, 0.4013, 0.6992], ["O", 0.3412, 0.7948, 0.8591], ["Si", 0.0424, 0.3968, 0.5408], ["O", 0.2771, 0.8502, 0.7854], ["O", 0.2859, 0.1748, 0.8038], ["O", 0.8525, 0.4026, 0.7151], ["O", 0.6598, 0.6091, 0.4576], ["O", 0.487, 0.26, 0.8099], ["La", 0.7019, 0.5288, 0.6832], ["O", 0.2555, 0.4221, 0.7937], ["O", 0.781, 0.0086, 0.6584], ["O", 0.268, 0.9258, 0.633], ["O", 0.6888, 0.9405, 0.8498], ["O", 0.0038, 0.0237, 0.6727], ["O", 0.947, 0.9272, 0.464], ["Si", 0.3449, 0.3784, 0.9502], ["O", 0.5106, 0.7292, 0.6047], ["La", 0.3607, 0.0509, 0.6824], ["O", 0.4197, 0.2668, 0.4838], ["O", 0.2977, 0.8104, 0.5673], ["O", 0.7743, 0.8004, 0.489], ["O", 0.0472, 0.0008, 0.917], ["La", 0.4424, 0.0819, 0.9344], ["O", 0.5332, 0.067, 0.4803], ["Si", 0.4316, 0.4579, 0.6777], ["O", 0.2449, 0.675, 0.6988], ["La", 0.8112, 0.6649, 0.8484], ["La", 0.0174, 0.4741, 0.929], ["La", 0.2167, 0.2919, 0.7445], ["O", 0.8782, 0.863, 0.8777], ["O", 0.8802, 0.1962, 0.4963], ["O", 0.4843, 0.0437, 0.7881], ["La", 0.7397, 0.2698, 0.9253], ["O", 0.5846, 0.6988, 0.7748], ["O", 0.2458, 0.6581, 0.4947], ["Si", 0.3325, 0.5228, 0.8119], ["Si", 0.7001, 0.7606, 0.7537], ["La", 0.8051, 0.5927, 0.5122], ["O", 0.7096, 0.4638, 0.9383], ["O", 0.9193, 0.9078, 0.5396], ["La", 0.8578, 0.2563, 0.5835], ["O", 0.2136, 0.4306, 0.9501], ["O", 0.1172, 0.8015, 0.838], ["O", 0.5756, 0.1951, 0.9674], ["O", 0.8771, 0.6198, 0.6541], ["Si", 0.3914, 0.3962, 0.501], ["La", 0.0739, 0.9082, 0.7696], ["O", 0.6404, 0.5387, 0.8284], ["O", 0.6459, 0.2631, 0.4981], ["La", 0.3822, 0.7222, 0.741]]}, "definitions": "The barrier for holes is the channel's valence edge less the insulator's, and that for electrons is the insulator's conduction edge less the channel's. By our own rule, the glass's valence edge passes over one filled level for every 20 anions, which in oxides usually puts it 0.2 to 0.7 eV under the highest, and with nitrogen can put it further. Its conduction edge passes over up to as many empty levels that are spread over fewer than ten atoms.", "run_times": ["r²SCAN and HSE06 on the channel's crystal in our DFT code (8 atoms): 322 s on 16 vCPUs (Intel Xeon).", "melt, quench and vibrations of the glass with PET-MAD, 6 runs (99 atoms): 2,179 to 2,580 s each on 4 vCPUs (AMD EPYC).", "r²SCAN relaxation of the glass in our DFT code, 6 runs (99 atoms): 121 to 336 s each on 16 vCPUs (AMD EPYC, Intel Xeon).", "levels of the glass in our DFT code, once with HSE06 and twice with dielectric-dependent PBE0, 6 runs (99 atoms): 197 to 767 s each on 16 vCPUs (AMD EPYC, Intel Xeon).", "melt and quench of the insulator on the channel with PET-MAD, 10 runs (243 atoms): 858 to 1,588 s each on 16 vCPUs (AMD EPYC, Intel Xeon).", "r²SCAN relaxation of the stack in our DFT code, 10 runs (243 atoms): 388 to 1,106 s each on 16 vCPUs (AMD EPYC, Intel Xeon)."]}